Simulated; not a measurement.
{"formula": "ScAlSn", "space_group": "Cmcm", "property": "plasma frequency and Fermi velocity", "method": {"name": "r²SCAN", "program": "The DFT code and BoltzTraP2 26.3.1", "known_error": "In our tests on 28 metals, its plasma frequencies missed the measured ones by 13% in the median and were mostly too high, most of all in the magnets Fe and FeSn, at 1.7 and 2.6 times the measured."}, "notes": ["BoltzTraP2 interpolated the bands from 700 irreducible k-points. The sums over the Fermi surface are at 300 K, without spin–orbit coupling. The plasma frequency is Drude's, unscreened. All electrons are taken to have one mean free path λ, which isn't calculated. Correlations that make electrons heavier are left out."], "values": {"plasma_frequency_eV": 4.09, "rms_fermi_velocity_1e5_m_per_s": 6.09, "resistivity_times_mean_free_path_1e-16_ohm_m2": 18.8, "lowest_plasma_frequency_eV": 3.79, "highest_plasma_frequency_eV": 4.38, "resistivity_times_mean_free_path_along_best_axis_1e-16_ohm_m2": 15.6, "resistivity_times_mean_free_path_along_worst_axis_1e-16_ohm_m2": 21.9}, "structure": {"cell": {"a": 4.106, "b": 10.668, "c": 5.803}, "sites": [["Sc", "4c", 0, 0.3362, 0.25], ["Al", "4a", 0, 0, 0], ["Sn", "4c", 0, 0.6324, 0.25]], "relaxed_in": "r²SCAN", "starting_structure": "a calculated one from the Alexandria database"}, "ground_state": {"method": "r²SCAN", "program": "dft", "energy_above_hull_meV_per_atom": 103, "magnetic_order": "none"}, "notes_on_the_results": {"notes": ["The plasma frequency is 4.38 eV along a, 4.09 along c and 3.79 along b, with a root mean square of 4.09. On their own k-mesh, these sums have 0.37 states per eV and atom at the Fermi level.", "The resistivity times λ is 15.6 × 10⁻¹⁶ Ω m² along a, 20.0 along b and 21.9 along c, with a harmonic mean of 18.8."]}, "run_times": {"this_property": ["r²SCAN single point with band energies (6 atoms, 360 k-points, bands at 120 k-points): 18 s on 4 vCPUs (Intel Xeon).", "r²SCAN single point with band energies, 4 runs (6 atoms, 360 k-points): from 5 s (bands at 700 k-points) to 13 s (bands at 320 k-points) on 16 vCPUs, summing to 30 s.", "BoltzTraP2, band interpolation and Boltzmann transport, 3 runs (6 atoms, 5 bands): from 7 s (285 irreducible k-points) to 10 s (700 irreducible k-points) on 4 vCPUs (Intel Xeon), summing to 26 s.", "Together these used 11 vCPU-minutes."]}}